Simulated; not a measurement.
{"formula": "NpCd11", "space_group": "Pm-3m", "property": "Bader charges", "method": {"name": "r²SCAN, with Bader's analysis of the density", "program": "our DFT code", "known_error": "In our tests on over 100 crystals, our DFT code's and VASP's mean charges of an element differed by 0.01 e in the median, and by about 0.3 e at most, in perchlorates, where our DFT code's match a calculation with all the electrons."}, "notes": ["Sites are numbered by element in the order of the structure's list, and are given only where an element's atoms differ by 0.05 e or more.", "A Bader charge is not an oxidation state: in a salt it's usually smaller, and in an alloy it also counts how the atoms share the space.", "Our own script averages the atoms' charges, and gives any maximum of the density on a bond between two like atoms of a non-metal or metalloid to those atoms.", "Electrons between the atoms, as in an electride, count as an atom's unless the density has a maximum there.", "The values leave out spin–orbit coupling.", "The remaining notes are on the crystal's structure and ground state.", "A partly filled 5f shell has several states in r²SCAN, and a calculation can end in one that is up to 0.1 eV per atom above the lowest, with another gap and another ranking of the magnetic orders. In our tests, r²SCAN's volumes for metals with moments on uranium, plutonium or americium ran from 6% too small to 15% too large.", "The ground state's moments on neptunium are the spins alone, without the orbital moments that spin–orbit coupling brings. The real moments on neptunium, and their order, may be quite different, and in many such metals they vanish.", "Spin–orbit coupling, which is left out, splits the 5f bands of neptunium, and DFT can miss strong correlation in them, so the real states at the Fermi level may be quite different.", "r²SCAN can give a metal moments that are too large, or that the real one lacks, and can choose the wrong order."], "values": {"mean_charges_e": {"Np": 1.38, "Cd": -0.13}, "charges_of_unlike_sites_e": {"Cd1": -0.11, "Cd2": -0.1, "Cd3": -0.05, "Cd4": -0.22}, "mean_basin_volumes_Å3": {"Np": 26.2, "Cd": 22.2}}, "structure": {"cell": {"a": 9.325}, "sites": [["Np", "3c", 0, 0.5, 0.5], ["Cd", "1a", 0, 0, 0], ["Cd", "8g", 0.3432, 0.3432, 0.3432], ["Cd", "12i", 0, 0.2345, 0.2345], ["Cd", "12j", 0.5, 0.1554, 0.1554]], "relaxed_in": "r²SCAN", "starting_structure": "a calculated one from the Materials Project"}, "ground_state": {"method": "r²SCAN", "program": "our DFT code", "energy_above_hull_meV_per_atom": 0, "magnetic_order": "antiferromagnetic"}, "run_times": {"this_property": ["Our DFT code, r²SCAN single point with Bader charges (72 atoms, 54 k-points, spin-polarised): 78 min on 32 vCPUs (Intel Xeon)."]}}